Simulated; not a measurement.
{"formula": "VF4", "space_group": "Pbam", "property": "magnetic ordering temperature, exchange couplings and magnons", "method": {"name": "r²SCAN+U+rVV10 (U = 1 eV on V) fit to collinear orders' energies, with a classical Monte Carlo", "program": "The DFT code and UppASD 6.0.2", "known_error": "On oxides and fluorides with a U it was mostly too low, and came within a quarter of the measured ordering temperature for 7 of 9 in our first test but only 1 of 11 in a second, where it gave 0.1 to 2 times the measured one, and it was far too high for a ferromagnetic iodide."}, "notes": ["These values belong to the calculated collinear order, which may well not be the real one, and another order would have others.", "The couplings are from the energies of collinear orders, with the relaxed crystal held. 13 runs were made, in cells of up to 20 atoms. The k-meshes have 36 to 72 points.", "The Curie–Weiss temperature is much rougher than an ordering temperature, and can have the wrong sign where couplings compete.", "A coupling's neighbours are the number of such pairs that an atom of its first site has, on average.", "With the same couplings, quantum spins S would have mean-field and Curie–Weiss temperatures (S + 1)/S times as large as these classical ones.", "With a U the couplings and magnons may still be too strong. Classical spins order too low, which can hide that in the temperature.", "The remaining notes are on the crystal's structure and ground state.", "In our tests on five chlorides and bromides, the gap in r²SCAN with a U was up to 1.5 eV too narrow. We have tested no fluoride, whose gap may be several eV too narrow.", "r²SCAN+U+rVV10 can choose the wrong magnetic order, or give one to a crystal that really has none.", "A U can give moments to a compound with one d electron that really has none, as it does the metal SrVO₃, and VO₂, whose ions really pair."], "caution": "Some of these results are doubtful; see the notes after them.", "structure": {"cell": {"a": 4.531, "b": 8.85, "c": 3.025}, "sites": [["V", "2a", 0, 0, 0], ["F", "4g", 0.2108, 0.3718, 0], ["F", "4h", 0.1759, 0.1031, 0.5]], "relaxed_in": "r²SCAN+U+rVV10 (U = 1 eV on V)", "starting_structure": "a calculated one from the Materials Project"}, "values": {"curie_temperature_K": null, "mean_field_temperature_K": 41, "curie_weiss_temperature_K": 41, "model_keeps_the_order": true, "magnon_bandwidth_meV": 43, "spin_wave_stiffness_meV_Å2": 2.3, "exchange_stiffness_pJ_per_m": 0.02, "mean_spins_with_what_they_induce_μB": {"V": 1.0}, "chief_couplings": [{"pair": "V–V", "distance_Å": 3.02, "neighbours": 2, "J_meV": 5.32}, {"pair": "V–V", "distance_Å": 4.53, "neighbours": 2, "J_meV": -0.01}, {"pair": "V–V", "distance_Å": 4.97, "neighbours": 4, "J_meV": 0.0}, {"pair": "V–V", "distance_Å": 5.45, "neighbours": 4, "J_meV": 0.01}, {"pair": "V–V", "distance_Å": 5.82, "neighbours": 8, "J_meV": 0.0}]}, "ground_state": {"method": "r²SCAN+U+rVV10", "program": "dft", "energy_above_hull_meV_per_atom": 50, "magnetic_order": "ferromagnetic", "kind_of_order_is_decided_in_this_method": false}, "notes_on_the_results": {"notes": ["They are fitted to E = −Σ J e·e over pairs of unit vectors, so a positive J favours parallel spins. There are 5 couplings, out to 5.8 Å, which take in those of longer bonds. The model lacks a coupling between spins two steps apart along a row of neighbours, at 6.0 Å, which no order in a merely doubled cell can show. The fit misses the energies by 0.00 meV per spin, where those energies span 11 meV per spin.", "All of one atom's couplings add up to: V +10.7 meV.", "In the model this order is stable against every small turn, so no spiral, canting or other order lies lower. But the coupling that the model lacks, two steps along a row, can turn such an order into a spiral, and usually lowers the ordering temperature. So a spiral isn't ruled out for the crystal.", "In a classical Monte Carlo (UppASD) it orders at 3.0 K, against 41 K in mean field. Its couplings of over a twentieth of the strongest join the spins only into chains. The Monte Carlo's figure then rests on what little holds the order together, and on the shape of the sample that was simulated, so it isn't given as a value. Whether and where the real crystal orders would also depend on quantum fluctuations and on the anisotropy, which is left out.", "The magnons are from linear spin-wave theory without anisotropy. Their stiffness is the geometric mean of three principal values that run from 0.30 to 98 meV Å².", "The remaining notes are on the crystal's structure and ground state.", "The crystal lies 50 meV per atom above another structure of this formula, a measured one (COD 1539645) in space group P2_1/c.", "The magnetic order is undecided, since the lowest states are too close to rank with confidence."]}, "run_times": {"this_property": ["r²SCAN+U+rVV10 single point, 11 runs (spin-polarised): from 14 s (10 atoms, 72 k-points) to 29 s (20 atoms, 40 k-points) on 4 vCPUs (Intel Xeon), summing to 4.2 min.", "r²SCAN+U+rVV10 single point, 2 runs (20 atoms, spin-polarised): 9 s (48 k-points) and 10 s (40 k-points) on 16 vCPUs (Intel Xeon).", "UppASD, classical Heisenberg Monte Carlo temperature scan with the model's ground state and spin waves (2 spins and 20 couplings per cell, supercells of some thousands of spins): 21 s on 16 vCPUs (AMD EPYC).", "Together these used 28 vCPU-minutes."]}}